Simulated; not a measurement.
{"formula": "BaV2TeO8", "space_group": "P2_1/c", "property": "point defect", "of": {"defect": "Te on Ba's site"}, "method": {"name": "r²SCAN supercell at one k-point, searched from several starting structures in PBEsol, corrected for its size, and set against HSE06's band edges", "program": "VASP 6.6.1, with our DFT code for the band edges and the permittivity, and pydefect 0.10.1 for the correction"}, "notes": ["Charges from +4 to −2 were calculated, in a supercell of 96 atoms whose images lie 11.2 Å apart. There, at one mean-value k-point, away from Γ, VASP relaxed 29 defect structures with PBEsol, and then, with r²SCAN, the best at each charge that the defect held. A relaxation stops, often at its first step in the second functional, once it is predicted to gain under 4 meV more in the first or 8 meV in the second, and that gain is counted. One that runs out of steps may have up to 50 meV left. The size correction (after Kumagai and Oba) uses a static permittivity of 8 to 21 by axis.", "Its structure at a charge of 0 isn't described here, and may differ by bonds that are broken or made. Only the nearest neighbours are listed, so longer bonds may be left out. In such a compound of V, HSE06's gap may be too wide as well as too narrow, and the levels' depths err with it. The edges' error also passes into the formation energies of charged states, and of those with a shallow or localised carrier.", "The remaining notes are on the crystal's structure and ground state.", "In our tests on thirteen oxides of pentavalent V, the gap in r²SCAN was from 13% narrower than the measured one to 30% wider, and more often wider."], "caution": "Some of these results are doubtful; see the notes after them.", "values": {"host_band_gap_eV": 3.88, "stable_charges": null, "transition_levels": [{"charges": "+4/+2", "above_valence_band_eV": 1.04, "below_conduction_band_eV": 2.84}, {"charges": "+2/+1", "above_valence_band_eV": 2.04, "below_conduction_band_eV": 1.84}, {"charges": "+1/0", "above_valence_band_eV": null, "below_conduction_band_eV": null}], "growth_for_these_energies": {"favours_the_defect": "most", "chemical_potentials_from_elements_at_0_K_eV": {"Te": -1.07, "Ba": -7.23}, "in_equilibrium_with": ["solid BaV₂O₆ from the Materials Project", "solid Ba₂V₄Te₃O₁₈", "solid BaV₃O₈ from the Materials Project"]}, "opposite_growth": {"chemical_potentials_from_elements_at_0_K_eV": {"Te": -1.0, "Ba": -6.82}, "in_equilibrium_with": ["solid BaV₂O₆ from the Materials Project", "solid Ba₂V₄Te₃O₁₈", "solid Ba₂V₂TeO₁₀ (structure by analogy)"], "adds_to_formation_energy_eV": 0.34}, "unpaired_electrons": {"+4": 0, "+2": 0, "+1": 1, "0": 0}, "capture_of_a_carrier": {"charge_before": 1, "captures": "hole", "zero_phonon_line_eV": 2.04, "relaxation_energy_eV": 0.84, "mean_phonon_energy_meV": 75, "huang_rhys_factor": 11.3, "classical_barrier_to_nonradiative_capture_eV": 0.43, "emission_peak_if_radiative_eV": 1.2, "emission_width_at_300_K_eV": 0.63}}, "structure": {"cell": {"a": 9.675, "b": 5.625, "c": 14.302, "beta": 111.8}, "sites": [["Ba", "4e", 0.2533, 0.1867, 0.161], ["V", "4e", 0.0185, 0.1508, 0.3649], ["V", "4e", 0.494, 0.1595, 0.4124], ["Te", "4e", 0.2161, 0.6666, 0.4079], ["O", "4e", 0.0674, 0.1277, 0.2662], ["O", "4e", 0.0749, 0.6202, 0.937], ["O", "4e", 0.1043, 0.0994, 0.941], ["O", "4e", 0.1638, 0.6712, 0.1733], ["O", "4e", 0.3457, 0.6126, 0.5439], ["O", "4e", 0.3626, 0.1372, 0.8595], ["O", "4e", 0.3737, 0.543, 0.9543], ["O", "4e", 0.487, -0.0103, 0.6807]], "relaxed_in": "r²SCAN", "starting_structure": "a measured one from the Crystallography Open Database"}, "ground_state": {"method": "r²SCAN", "program": "our DFT code", "energy_above_hull_meV_per_atom": 3, "magnetic_order": "none"}, "notes_on_the_results": {"notes": ["From another starting structure this defect rearranged the whole cell, so a lower form exists, its energies are upper limits, and its levels may be wrong.", "Aligned by the mean electrostatic potential, HSE06's valence-band top lies 0.50 eV below r²SCAN's, and its conduction-band bottom 0.56 eV above r²SCAN's, whose gap is 2.82 eV with the supercell's settings. These values leave out spin–orbit coupling, which hardly changes the ground state's gap. Unless it is said below, a deep level stays put while those edges move, so its depth changes by that edge's shift.", "The level (+4/+2) takes more than one electron at once (negative U), and there the charge +3 lies 0.57 eV higher.", "At a charge of +4, it has 4 O at 1.90 to 2.11 Å, where Ba had 9 O at 2.75 to 3.15 Å (of which 5 O are now 3.12 to 3.84 Å away), and lies 0.8 Å off the site, and one O atom has moved 1.1 Å off its site. At a charge of +2, it has 5 O at 1.89 to 3.04 Å, where Ba had 9 O at 2.75 to 3.15 Å (of which 4 O are now 3.42 to 3.71 Å away), and lies 0.8 Å off the site. At a charge of +1, with one unpaired electron and 84% of the atoms' spin on one V, it has 5 O at 1.85 to 2.96 Å, where Ba had 9 O at 2.75 to 3.15 Å (of which 4 O are now 3.49 to 3.75 Å away), and lies 0.9 Å off the site. At a charge of −1, with one unpaired electron and 84% of the atoms' spin on one V, it has 5 O at 1.92 to 3.28 Å, where Ba had 9 O at 2.75 to 3.15 Å (of which 4 O are now 3.38 to 3.65 Å away), and lies 0.7 Å off the site, and 4 O atoms have moved 0.6 to 0.8 Å off their sites. At a charge of −2, it has 2 O at 2.12 to 2.36 Å, where Ba had 9 O at 2.75 to 3.15 Å (of which 7 O are now 3.26 to 4.67 Å away), and lies 1.9 Å off the site, and one O atom has moved 0.7 Å away from the defect's site.", "These energies put the crystal 3 meV per atom above its competing phases of other formulas, which is within the functional's error, so it is taken as level with them, which narrows the chemical potentials' range or fixes them.", "At a charge of +1 the defect can capture a hole from the valence-band top, which frees 2.04 eV. The atoms then move, by 2.3 amu^½ Å in mass-weighted distance, and give 0.84 eV to phonons, so the emission peaks at 1.20 eV. Of that relaxation, 0.25 eV is the correction for the cell's size, mostly for the ions' polarisation beyond it. The motion and its forces are only those within the cell. By the forces that set off that motion, the phonons' mean energy is 75 meV, and so the Huang–Rhys factor is 11. That makes the band 0.59 eV wide at half its height in the cold, and 0.63 eV at 300 K. The two states' parabolas cross 0.43 eV up, which is the classical barrier to capture without light. Any error in HSE06's gap passes into these energies. Stiff modes rule the phonons' mean energy, so the Huang–Rhys factor is a lower bound. The hole is taken from its band's edge, though by this method it first traps itself in this crystal, by 0.61 eV, which would lower the zero-phonon line by as much. In our tests in GaN, this method's emission peaks were 0.15 to 0.9 eV too low.", "At a charge of −1, but for the move of the conduction-band bottom to HSE06's, electrons are bound hardly more deeply than in the perfect crystal, if at all, and may lie on the host. So that charge isn't counted. The closed shell at a charge of 0 came out unstable beside a stable open one, from whose structure it wasn't started. So a lower form or spin of it may have been missed, and its energy and levels aren't settled. That charge may be the lowest in mid-gap, so the energy there isn't settled. Whether a charge more negative than 0 is stable isn't known, since that turns on an energy that this method can't give.", "These numbers aren't settled, and are only for information. The charges that came out stable are +4, +2, +1, −1 and −2. With the Fermi level at the valence-band top, the formation energy came out at 2.00 eV at a charge of 0, 4.46 eV at −1 and 7.86 eV at −2. Counted from the valence-band top, the runs put the level (+1/−1) at 2.58 eV and the level (−1/−2) at 3.39 eV. In mid-gap the formation energy came out at 1.15 eV.", "O₂ is taken as no richer than at 1000 K and 1 bar, and all else is at 0 K. With the Fermi level less than 1.37 eV above the valence-band top its energy is below zero, so it would form until it had pushed the Fermi level back."], "on_the_method": {"known_error": "This sort of defect wasn't checked systematically, but donors' levels deeper than 0.1 eV were 0.4 eV from measured ones on average, and anion vacancies' 0.6 eV; formation energies were 0.5 eV off for Schottky and Frenkel pairs, nearly all in halides, and a like calculation of neutral oxygen vacancies was 0.8 eV off."}}, "run_times": {"this_property": ["Our DFT code, r²SCAN single point (48 atoms, 12 k-points): 24 s on 4 vCPUs (AMD EPYC).", "Our DFT code, HSE06 single point with band energies (48 atoms, 12 k-points, bands at 1 k-point): 4.2 min on 32 vCPUs (AMD EPYC).", "Our DFT code, r²SCAN single point with band energies (48 atoms, 30 k-points, bands at 4 k-points): 15 s on 16 vCPUs (AMD EPYC).", "Our DFT code, r²SCAN DFPT Γ-point phonons, permittivity and Born charges with their ground state (48 atoms, 24 k-points, further k-points of its own for the field's response): 4.9 min on 16 vCPUs (AMD EPYC).", "pydefect, finite-size charge corrections, 38 runs: 2 to 9 s each on 4 vCPUs, summing to 1.8 min.", "Its runs, timed or not, include those on the perfect crystal, and any on an element, but not those behind its hull of competing phases."]}}